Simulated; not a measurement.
{"formula": "Ag3AlF8", "space_group": "P1", "property": "relaxed structure and formation energy", "method": {"name": "r²SCAN", "program": "dft", "known_error": "On oxides and halides in our tests, it missed measured formation enthalpies by 0.07 eV per atom and volumes by 1% on average. Its competing phases and elements may have used any of our builds. Put on one zero, their energies agreed within 0.13 meV per atom in nine of ten, but about one magnetic run in fifty ended in another state."}, "notes": ["DFT took every step of the relaxation. No distortion of lower symmetry was looked for, except any that an order of spins or orbitals brings, so the crystal may be unstable against one.", "The hull is built from a list of measured and predicted phases of these elements, in the same method. Most of those were relaxed by a learned potential and then loosely by DFT, which in a few left the potential's cell as it was.", "In our tests the cohesive energies of 22 transition metals missed by 0.4 eV per atom on average, and a compound carries its elements' errors in proportion.", "A label such as Ag1 counts that element's sites, in the structure's order.", "The formation energy is relative to fcc Ag, fcc Al and F₂ molecules.", "Our list of phases has no other structure of this formula, so none was compared.", "Without a U, r²SCAN can turn an insulating oxide or halide with moments into a metal.", "r²SCAN can give a metal moments that are too large, or that the real one lacks, and can choose the wrong order."], "caution": "Some of these results are doubtful; see the notes after them.", "structure": {"cell": {"a": 5.57, "b": 5.955, "c": 6.447, "alpha": 89.43, "beta": 89.02, "gamma": 62.34}, "sites": [["Ag", "1a", 0, 0, 0], ["Ag", "1a", 0.0098, 0.4941, 0.7451], ["Ag", "1a", 0.4989, 0.4954, 0.2561], ["Al", "1a", 0.9946, 0.0123, 0.4987], ["F", "1a", 0.1756, 0.6601, 0.4987], ["F", "1a", 0.2038, 0.601, 0.0044], ["F", "1a", 0.2068, 0.9993, 0.275], ["F", "1a", 0.2247, 0.0342, 0.6726], ["F", "1a", 0.7463, 0.0251, 0.3254], ["F", "1a", 0.7967, 0.4014, 0.0019], ["F", "1a", 0.801, 0.9903, 0.7233], ["F", "1a", 0.8136, 0.3654, 0.4978]], "relaxed_in": "r²SCAN", "before_relaxation": {"source": "a calculated one from the Alexandria database", "space_group": "C222", "cell": {"a": 5.694, "b": 10.738, "c": 6.524}, "sites": [["Ag", "2a", 0, 0, 0], ["Ag", "4k", 0.25, 0.25, 0.744], ["Al", "2d", 0, 0, 0.5], ["F", "4g", 0, 0.1985, 0], ["F", "4h", 0, 0.1776, 0.5], ["F", "8l", 0.2218, 0.01, 0.6988]]}}, "values": {"formation_energy_eV_per_atom": -2.085, "energy_above_hull_meV_per_atom": 73, "cohesive_energy_eV_per_atom": 3.69, "band_gap_eV": 0.0, "states_at_fermi_level_per_eV_per_atom": 0.07, "unenhanced_sommerfeld_coefficient_mJ_per_K2_per_mol_of_atoms": 0.16, "density_g_per_cm3": 4.41, "volume_Å3_per_atom": 15.78, "magnetic_order": "antiferromagnetic", "kind_of_order_is_decided_in_this_method": true, "net_moment_μB_per_formula_unit": 0.0, "dimensions_of_bonding": 3, "is_polar": true, "nearest_neighbours_Å": {"Al–F": 1.77, "Ag–F": 2.1}, "neighbours": {"Ag1": "6 F (4 at 2.10 to 2.13 and 2 at 2.48 to 2.49 Å)", "Ag2": "6 F at 2.23 to 2.63 Å", "Ag3": "6 F (4 at 2.19 to 2.22 and 2 at 2.52 to 2.67 Å)", "Al": "6 F (2 at 1.77, 2 at 1.83 and 2 at 1.86 Å) [AlF₆ octahedron, angles 87 to 93°]", "F1, F4, F5 and F8": "1 Al at 1.77 to 1.86 Å and 2 Ag at 2.22 to 2.52 Å", "F2 and F6": "3 Ag at 2.10 to 2.26 Å", "F3 and F7": "1 Al at 1.83 Å and 2 Ag (1 at 2.13 and 1 at 2.63 to 2.67 Å)"}, "shortest_distances_of_other_pairs_Å": {"Ag–Al": 3.22, "Ag–Ag": 3.38}, "lowest_mixture_of_other_formulas": [{"formula": "AgF2", "space_group": "Pbca", "share_of_atoms": 0.5, "formation_energy_eV_per_atom": -1.328, "structure_is_from": "the Materials Project"}, {"formula": "Ag2AlF5", "space_group": "Immm", "share_of_atoms": 0.333, "formation_energy_eV_per_atom": -2.545, "structure_is_from": "Alexandria"}, {"formula": "AlF3", "space_group": "R-3c", "share_of_atoms": 0.167, "formation_energy_eV_per_atom": -3.87, "structure_is_from": "the Materials Project"}], "energy_above_that_mixture_meV_per_atom": 73}, "notes_on_the_results": {"notes": ["The states at the Fermi level are averaged over about 0.1 eV. Its bands overlap so little that this average may be what gives it most of them, so they and the Sommerfeld coefficient are only rough.", "The crystal's structure is within 0.1 Å of space group C2.", "The crystal's relaxation began in space group C222 with 12 atoms in the primitive cell, and didn't keep that symmetry.", "Through its 6 F, Ag1 shares edges with 4 Ag and 2 Al. Through their 6 F, Ag2 and Ag3 each share edges with 2 Ag and 2 Al, and corners with 4 Ag (Ag–F–Ag 134 to 154°). Through its 6 F, Al shares edges with 6 Ag.", "Started from a learned potential's guess instead, DFT relaxes the crystal into another form, which isn't clearly lower.", "Any gap is under 0.05 eV, as the valence and conduction bands touch or nearly do. They are at most 0.04 eV apart."]}, "run_times": {"relaxation_and_ground_state": ["The learned potential PET-MAD, first guess at the structure, which DFT may not use (12 atoms): 10 s on 4 vCPUs (AMD EPYC).", "r²SCAN single point, 16 runs (12 atoms): from 17 s (48 k-points, spin-polarised) to 35 s (120 k-points, spin-polarised, light settings) on 4 vCPUs (AMD EPYC), summing to 6.8 min.", "r²SCAN single point, 25 runs (spin-polarised): from 13 s (24 atoms, 60 k-points, light settings) to 2.1 min (24 atoms, 288 k-points) on 16 vCPUs (AMD EPYC), summing to 14 min.", "r²SCAN relaxation, 5 runs (spin-polarised): from 15 s (12 atoms, 96 k-points, 5 steps) to 5.0 min (24 atoms, 288 k-points, 8 steps) on 16 vCPUs (AMD EPYC), summing to 9.0 min.", "r²SCAN single point (12 atoms, 90 k-points, spin-polarised, light settings): 65 s on 4 vCPUs (AMD EPYC).", "r²SCAN single point with band energies, 2 runs (24 atoms, 288 k-points, spin-polarised): 3.8 min (bands at 358 k-points) and 4.5 min (bands at 90 k-points) on 16 vCPUs (AMD EPYC).", "Together these used 9.0 vCPU-hours."]}}